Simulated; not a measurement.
{"material": "amorphous Si₈₁Y₁₉ oxynitride with 77% N", "family": "silicate glasses and oxynitrides", "design": {"base": "Si", "second": "Y", "second_percent": 19, "third": null, "third_percent": 0, "fourth": null, "fourth_percent": 0, "nitrogen": 77}, "nominal_atomic_percent": {"N": 44.59, "O": 13.32, "Si": 34.1, "Y": 8.0}, "method": "One cell of this glass, which learned potentials quenched from the melt and DFT then relaxed. One cell's values scatter about the glass's. Springs kept the hot anions from pairing. So fast a quench leaves more disorder than a real glass has, and the composition may really crystallise or unmix. VASP then calculated the cells in r²SCAN+rVV10 at one k-point, without spin. A cell counts as relaxed if no force is over 0.15 eV/Å. A learned potential proposes how the ions follow a strain or a field, and directions in which it slides are pinned. That can leave one cell's modulus a fifth too high. The moduli are Voigt's averages, an upper bound. Neighbours are counted within 1.32 times the cation's usual distance to its three nearest anions, and their means are over the cations. The mean bond length averages each kind of bond's median. The formation energy is from the elements' crystals and molecules, whose runs had their own cutoff and k-meshes, with no correction. The electrons' responses are plain r²SCAN's. The spectrum is of independent electrons on a finer mesh, with the empty bands raised by HSE06's shift. Tauc's line is fitted where α is 30,000 to 200,000 per cm, and no gap is given where it ends well below the cells' lowest transitions. The index is at 633 nm, from ε∞ in a finite field, with that spectrum's dispersion.", "check_against_measurements": {"summary": "Against measurements on dense films and bulk glasses of oxides and oxynitrides, this method's mean error, and its root-mean-square error in a change, were: density 1% low and 5% (45 cases); Young's modulus 18% low and 21% (29 cases); index 1% high and 3% (34 cases); dielectric constant κ 3% low and 37% (76 cases); Tauc gap 13% low and 23% (31 cases, and 1 with no value). Over amorphous materials of all sorts, they were 1% high and 2% for 50 bond lengths, and 1% high and 13% for 53 coordination numbers. No formation energy or thermal conductivity was compared.", "properties": {"density": {"bar": "met", "least_change_taken_as_resolved": "12%"}, "Young's modulus": {"bar": "missed, with an error in a change of 21% (23% among films), against a bar of 11% and 64% for predicting no change", "least_change_taken_as_resolved": "26%"}, "refractive index": {"bar": "missed, with an error in a change of 4.1% among films, against a bar of 3.5% and 19% for predicting no change", "least_change_taken_as_resolved": "7%"}, "dielectric constant κ": {"bar": "missed, with an error in a change of 37% (45% among films), against a bar of 15% and 90% for predicting no change", "least_change_taken_as_resolved": "45%"}, "Tauc gap": {"bar": "missed, with an error in a change of 23%, against a bar of 9% and 39% for predicting no change", "least_change_taken_as_resolved": "26%"}, "mean bond length": {"bar": "missed, with an error in a change of 2.7% among films, against a bar of 2% and 22% for predicting no change", "least_change_taken_as_resolved": "4%"}, "mean coordination number": {"bar": "missed, with an error in a change of 13% (15% among films), against a bar of 10% and 69% for predicting no change", "least_change_taken_as_resolved": "17%"}}}, "atoms_in_the_cell": {"N": 46, "O": 13, "Si": 35, "Y": 8}, "density_g_per_cm3": 3.566, "youngs_modulus_gpa": 188.426, "mean_coordination": 4.535, "mean_bond_length_angstrom": 1.914, "formation_energy_ev_per_atom": -1.63, "static_dielectric_constant": 12.343, "refractive_index": 2.045, "tauc_gap_ev": 4.291, "bulk_modulus_gpa": 132.497, "shear_modulus_gpa": 74.596, "electronic_dielectric_constant": 4.048, "hse06_gap_between_levels_at_gamma_ev": 4.086, "failures": [], "structure_from_the_learned_potential": {"cubic_cell_side_angstrom": 10.584, "positions_angstrom": {"N": [[5.019, 7.458, 8.425], [1.566, 1.448, 6.153], [3.146, 3.357, 4.712], [8.503, 7.878, 6.096], [7.199, 0.879, 9.359], [3.636, 7.176, 2.108], [8.129, 3.639, 9.695], [9.644, 7.745, 8.544], [8.586, 3.588, 3.993], [0.152, 9.838, 7.236], [5.745, 7.822, 0.701], [0.556, 7.279, 6.248], [10.135, 5.876, 2.366], [9.594, 10.245, 10.178], [2.832, 8.977, 7.299], [3.51, 2.598, 7.357], [3.47, 9.503, 0.504], [4.307, 0.956, 5.02], [4.515, 5.926, 4.313], [7.606, 9.411, 4.035], [1.824, 5.624, 3.822], [5.779, 3.928, 3.083], [1.219, 8.763, 9.854], [6.278, 1.768, 6.854], [6.621, 2.334, 0.937], [5.741, 3.52, 5.453], [6.471, 1.335, 3.582], [7.321, 6.312, 9.242], [1.669, 0.725, 9.036], [5.387, 4.893, 0.265], [10.02, 5.388, 9.949], [10.391, 2.466, 0.167], [5.087, 10.282, 8.267], [0.517, 3.055, 8.293], [7.558, 10.252, 1.456], [3.05, 2.787, 10.108], [5.47, 2.961, 9.068], [5.049, 9.69, 2.786], [4.153, 1.699, 2.124], [9.804, 1.709, 5.693], [1.15, 8.66, 2.112], [0.555, 4.219, 5.864], [0.3, 9.856, 4.474], [7.828, 5.405, 1.226], [2.639, 8.13, 4.594], [0.671, 3.345, 3.335]], "O": [[5.155, 4.919, 7.452], [7.306, 5.705, 4.667], [5.77, 8.535, 6.182], [9.433, 7.745, 0.593], [7.307, 8.958, 9.497], [1.852, 4.699, 1.273], [9.566, 1.362, 2.901], [7.594, 10.217, 6.82], [1.159, 0.446, 0.958], [8.811, 5.429, 7.27], [3.084, 6.432, 6.803], [2.501, 0.048, 3.305], [3.347, 5.306, 9.261]], "Si": [[6.562, 0.398, 7.816], [9.339, 6.106, 0.935], [6.301, 7.685, 9.729], [10.071, 8.6, 9.909], [5.709, 2.368, 2.33], [4.61, 8.913, 7.475], [0.879, 4.974, 2.559], [1.583, 9.745, 8.265], [0.356, 2.735, 6.593], [3.121, 1.949, 5.8], [6.689, 10.255, 2.914], [9.97, 3.639, 9.557], [3.167, 6.746, 3.715], [2.218, 2.364, 8.619], [1.825, 9.496, 0.81], [7.073, 4.125, 4.336], [4.088, 6.055, 7.995], [4.559, 4.276, 4.388], [4.072, 0.435, 3.335], [9.969, 8.272, 6.933], [4.318, 3.973, 9.944], [7.039, 5.014, 10.363], [5.864, 1.701, 5.187], [7.392, 9.086, 5.656], [9.796, 2.425, 4.116], [0.248, 0.902, 10.211], [7.84, 10.243, 10.407], [5.236, 3.117, 7.349], [0.299, 0.281, 5.811], [9.021, 6.184, 8.695], [1.649, 4.135, 4.633], [2.164, 7.707, 6.224], [1.652, 9.237, 3.676], [6.916, 2.459, 9.87], [4.494, 8.601, 1.521]], "Y": [[5.827, 6.124, 2.282], [9.518, 9.699, 2.653], [2.027, 2.412, 1.645], [2.315, 6.649, 0.373], [4.473, 0.769, 10.207], [9.724, 5.897, 5.121], [6.775, 6.421, 6.699], [8.647, 3.064, 1.66]]}}, "structure_relaxed_by_dft": {"cubic_cell_side_angstrom": 10.584, "positions_angstrom": {"N": [[5.023, 7.46, 8.424], [1.562, 1.431, 6.148], [3.142, 3.343, 4.703], [8.503, 7.876, 6.094], [7.216, 0.884, 9.345], [3.64, 7.173, 2.122], [8.139, 3.632, 9.706], [9.632, 7.749, 8.543], [8.577, 3.587, 4.002], [0.151, 9.836, 7.23], [5.742, 7.82, 0.702], [0.556, 7.281, 6.249], [10.131, 5.89, 2.376], [9.597, 10.251, 10.193], [2.832, 8.976, 7.301], [3.51, 2.598, 7.352], [3.476, 9.495, 0.503], [4.307, 0.95, 5.021], [4.51, 5.92, 4.326], [7.617, 9.403, 4.023], [1.826, 5.625, 3.826], [5.773, 3.918, 3.092], [1.22, 8.773, 9.845], [6.284, 1.766, 6.856], [6.628, 2.335, 0.934], [5.736, 3.515, 5.465], [6.466, 1.328, 3.579], [7.316, 6.316, 9.242], [1.684, 0.726, 9.034], [5.387, 4.889, 0.27], [10.021, 5.391, 9.964], [10.408, 2.474, 0.174], [5.092, 10.286, 8.262], [0.51, 3.031, 8.299], [7.543, 10.245, 1.448], [3.057, 2.793, 10.109], [5.476, 2.972, 9.06], [5.044, 9.691, 2.79], [4.153, 1.695, 2.121], [9.798, 1.703, 5.694], [1.165, 8.655, 2.104], [0.57, 4.21, 5.88], [0.286, 9.852, 4.459], [7.827, 5.415, 1.228], [2.64, 8.137, 4.598], [0.653, 3.36, 3.342]], "O": [[5.152, 4.922, 7.447], [7.299, 5.702, 4.677], [5.771, 8.534, 6.174], [9.44, 7.754, 0.594], [7.306, 8.961, 9.497], [1.848, 4.709, 1.279], [9.561, 1.368, 2.891], [7.599, 10.217, 6.807], [1.177, 0.448, 0.949], [8.808, 5.43, 7.276], [3.082, 6.436, 6.799], [2.492, 0.056, 3.309], [3.345, 5.312, 9.257]], "Si": [[6.571, 0.395, 7.811], [9.341, 6.116, 0.944], [6.298, 7.689, 9.73], [10.077, 8.605, 9.902], [5.711, 2.363, 2.326], [4.615, 8.916, 7.472], [0.871, 4.979, 2.571], [1.582, 9.746, 8.264], [0.354, 2.726, 6.594], [3.116, 1.94, 5.799], [6.686, 10.247, 2.911], [9.972, 3.643, 9.558], [3.168, 6.747, 3.729], [2.229, 2.367, 8.621], [1.83, 9.495, 0.804], [7.063, 4.122, 4.345], [4.09, 6.062, 7.988], [4.553, 4.269, 4.391], [4.068, 0.435, 3.338], [9.965, 8.27, 6.933], [4.321, 3.982, 9.938], [7.037, 5.019, 10.365], [5.866, 1.687, 5.189], [7.399, 9.081, 5.647], [9.785, 2.423, 4.122], [0.255, 0.911, 10.205], [7.838, 10.248, 10.4], [5.239, 3.118, 7.338], [0.289, 0.272, 5.802], [9.021, 6.186, 8.705], [1.65, 4.135, 4.639], [2.162, 7.714, 6.223], [1.65, 9.235, 3.673], [6.916, 2.458, 9.863], [4.494, 8.599, 1.531]], "Y": [[5.83, 6.126, 2.283], [9.524, 9.714, 2.611], [2.02, 2.41, 1.66], [2.318, 6.651, 0.379], [4.468, 0.77, 10.215], [9.725, 5.883, 5.128], [6.78, 6.422, 6.706], [8.652, 3.076, 1.658]]}}, "run_times": ["melt and quench on the learned potential PET-MAD-S 1.6 (with VASP's single points, to correct its pressure), 6 runs (100 to 102 atoms): 5,877 to 6,964 s each on 4 vCPUs (AMD EPYC).", "r²SCAN+rVV10 relaxation in VASP, 6 runs (100 to 102 atoms): 246 to 10,590 s each on 16 vCPUs (AMD EPYC).", "r²SCAN response to a field in VASP, with no result: 817 s on 16 vCPUs (AMD EPYC).", "r²SCAN+rVV10 elastic constants in VASP, 6 runs (100 to 102 atoms): 525 to 10,661 s each on 16 vCPUs (AMD EPYC, Intel Xeon).", "HSE06 levels in VASP, 4 runs (100 to 102 atoms): 175 to 1,946 s each on 16 vCPUs (AMD EPYC).", "r²SCAN optical spectrum in VASP, 4 runs (100 to 102 atoms): 396 to 1,347 s each on 16 vCPUs (AMD EPYC).", "r²SCAN response to a field in VASP, 3 runs (100 to 102 atoms): 668 to 1,153 s each on 16 vCPUs (AMD EPYC, Intel Xeon).", "r²SCAN+rVV10 force constants in VASP, 3 runs (100 to 102 atoms): 470 to 1,058 s each on 16 vCPUs (AMD EPYC)."]}